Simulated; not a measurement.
{"material": "amorphous SiO₂/largely crystalline HfO₂ with an oxide layer of 75% Ag and 25% Mg", "family": "dipole layers between amorphous silica and largely crystalline hafnia", "design": {"dopant": "Mg", "codopant": "Ag", "share": 75}, "added_cations_1e14_per_cm2": {"Ag": 5.44, "Mg": 1.81}, "method": "Learned potentials made this structure. NEP89 quenched the two films, and PET-MAD relaxed them, and then, with every mass set to 25 u, melted the middle of the stack at 5000 K, held it at 3200 K for 4.5 ps, cooled it to 1400 K in 9 ps and then to 100 K, and relaxed it. r²SCAN at 500 eV (PAW, Γ point, dipole correction) then relaxed it for up to 12 steps, towards 0.12 eV/Å. Atoms tagged 0 stayed where the potentials put them, and those tagged 2 moved as one body. The undoped stacks' and crystalline oxides' values were calculated beforehand in the DFT code, with the same PAW files. A threshold shift is the vacuum step of a blank, which is the same stack with a layer of HfO₂, less this stack's.", "check_against_measurements": "This method missed its check: for six elements, differences between mean shifts were 0.32 V off, where 0.25 was allowed and predicting no change gives 0.44. That supports a large change's direction, and not its size. The other quantities are unchecked. No measured shift was compared for Ag.", "limits": "There is no silicon channel, gate metal or fixed charge, and the layer was put at the interface by hand. The potentials have no explicit long-range electrostatics. PET-MAD's energies favour large dipoles more than r²SCAN's do, so it probably exaggerates differences between layers. The slab's free faces can set its gap. The melt's height is fixed by an assumed volume for each oxide, which the added thickness mostly repeats.", "note": "This is one small glass. Its step scatters from glass to glass by 0.6 to 1.2 V, depending on the layer, so only the mean of many is a prediction. A state's shares are as the DFT code divides it among the atoms, and another division would give other shares.", "zero_of_the_shifts": "The blank only adds HfO₂ to HfO₂, which should shift nothing, yet its vacuum step lies 0.26 ± 0.05 V from that of the stack with no layer, for an unknown cause. So the zero of these shifts is unsure by about that much, and those from the blank were mostly more negative than the measured ones.", "threshold_shift_of_all_cells_V": {"mean": -0.831, "standard_error": 0.078, "cells": 123, "mean_from_the_stack_with_no_layer": -0.569}, "r2SCAN": {"vacuum_step_hafnia_less_silica_eV": -1.757, "slab_gap_eV": 2.647, "highest_filled_state_shares": {"O": 0.38, "Si": 0.02, "Hf": 0.01, "Ag": 0.59, "Mg": 0.0}, "lowest_empty_state_shares": {"O": 0.4, "Si": 0.04, "Hf": 0.03, "Ag": 0.53, "Mg": 0.01}, "threshold_shift_V": 0.08, "largest_force_left_eV_per_angstrom": 0.079, "dopants": {"Ag": {"effective_coordination_number": 2.86, "oxygen_bond_angstrom": 2.276, "share_of_its_oxygens_on_Si": 0.73, "share_of_its_oxygens_on_Hf": 0.47}, "Mg": {"effective_coordination_number": 4.0, "oxygen_bond_angstrom": 1.999, "share_of_its_oxygens_on_Si": 0.38, "share_of_its_oxygens_on_Hf": 0.75}}, "Si_O_Si_bridges": 43, "oxygens_on_one_Si": 11, "O_O_bonds": 0}, "structure_from_the_learned_potentials": {"cell_angstrom": [10.5, 10.5, 28.0], "elements": "O O O O Si O O Si Si Si O O Si O O O O Si Si O O O O O Si Si O Si O O O O O Si Si Si O Si Si Si Si O O O O O O Si O O O O O O O O O O Si Si Si O O Si O O Si O O O Si O O O Hf O O Hf O O O Hf O O Hf O Hf Hf O O O O Hf Hf Hf O O O Hf Hf O O O O O O O Hf Hf Hf Hf O O Hf Hf O O O O Hf O O Hf Hf O Hf O Hf O O O Hf O O O O O O Hf O O O O O Ag O O Ag Ag Mg O O Mg Ag Ag O Ag", "tags": "0100101111100111011011101001101010000000011100100110101000010000011011102121121212222122211211122112222222111111122211111211211212121212222212111111111111111", "positions_angstrom": [[6.782, 2.084, 7.353], [0.376, 4.202, 13.809], [2.41, 1.189, 8.15], [6.141, 0.869, 5.114], [1.997, 4.438, 14.043], [6.708, 7.78, 6.382], [7.069, 7.31, 10.295], [0.094, 2.102, 10.863], [10.322, 4.911, 9.62], [5.789, 8.644, 12.892], [2.632, 4.976, 12.59], [4.824, 8.987, 5.234], [7.979, 6.825, 6.8], [5.797, 10.042, 11.979], [4.827, 6.21, 9.552], [9.144, 5.857, 10.175], [10.348, 5.186, 8.035], [2.365, 0.411, 9.605], [8.591, 7.347, 9.755], [9.706, 1.882, 7.756], [1.103, 0.819, 10.464], [5.062, 7.492, 11.942], [1.231, 5.348, 10.4], [5.014, 4.557, 7.55], [5.143, 10.324, 10.519], [10.426, 5.354, 6.42], [1.465, 5.712, 5.968], [9.643, 3.153, 13.636], [2.174, 9.324, 9.176], [2.702, 5.34, 8.246], [10.047, 3.387, 9.973], [10.083, 3.88, 5.863], [9.877, 2.098, 12.388], [9.359, 0.531, 8.59], [7.016, 2.098, 5.74], [4.957, 0.007, 5.842], [5.346, 5.989, 5.292], [6.513, 0.741, 8.21], [1.21, 9.049, 7.874], [5.143, 7.518, 5.902], [9.977, 2.309, 6.209], [9.48, 8.43, 10.505], [9.597, 9.308, 18.545], [8.204, 3.967, 13.624], [9.336, 6.486, 5.924], [7.905, 10.429, 8.229], [3.67, 0.477, 10.543], [2.366, 6.455, 7.119], [0.948, 1.643, 5.874], [5.06, 8.882, 9.755], [6.039, 0.926, 9.735], [7.331, 5.355, 6.989], [2.233, 5.623, 15.189], [8.602, 1.874, 5.4], [3.627, 4.028, 10.158], [1.222, 7.476, 7.664], [6.362, 3.542, 5.34], [3.753, 7.246, 6.765], [2.174, 0.802, 6.554], [5.481, 7.427, 10.356], [5.979, 4.816, 6.27], [10.334, 9.829, 8.149], [5.356, 10.391, 7.439], [4.13, 4.898, 8.867], [1.809, 9.721, 6.526], [1.522, 2.939, 11.392], [2.297, 4.294, 11.14], [3.577, 0.885, 5.734], [9.311, 1.061, 10.131], [5.819, 1.822, 15.025], [6.002, 0.0, 18.273], [8.545, 7.534, 8.12], [7.689, 5.422, 21.06], [7.74, 6.878, 17.238], [2.437, 6.541, 21.357], [2.513, 6.836, 19.08], [0.515, 4.317, 17.145], [9.439, 1.289, 21.358], [2.356, 9.296, 18.364], [7.687, 7.948, 20.868], [9.411, 4.142, 19.097], [4.187, 3.957, 22.457], [4.179, 2.7, 20.874], [5.937, 7.913, 22.82], [2.437, 1.292, 21.358], [5.892, 9.274, 19.351], [5.939, 6.539, 21.352], [4.186, 9.206, 22.455], [2.44, 5.107, 22.886], [0.691, 1.368, 17.342], [3.882, 2.132, 17.15], [0.684, 7.947, 20.87], [7.696, 8.172, 18.766], [2.616, 0.568, 17.294], [4.006, 3.202, 18.793], [5.94, 5.105, 22.88], [0.685, 2.698, 20.875], [5.956, 6.79, 19.193], [7.352, 3.022, 15.364], [5.938, 1.29, 21.356], [9.438, 2.662, 22.828], [2.435, 7.914, 22.826], [5.937, 10.354, 22.883], [2.438, 10.356, 22.884], [4.187, 0.175, 21.064], [7.687, 2.697, 20.872], [5.914, 4.515, 15.525], [9.421, 5.567, 17.649], [7.735, 2.98, 18.742], [0.624, 2.868, 18.759], [4.206, 8.155, 18.679], [7.894, 4.355, 17.048], [5.955, 4.034, 18.757], [0.687, 9.203, 22.455], [7.688, 9.202, 22.453], [9.438, 10.352, 22.885], [2.812, 0.146, 15.439], [4.688, 10.143, 17.378], [4.015, 4.685, 17.283], [9.308, 0.417, 17.23], [9.405, 6.849, 19.26], [7.688, 0.173, 21.066], [2.16, 5.514, 17.293], [5.937, 5.56, 17.289], [9.437, 7.911, 22.823], [0.725, 8.161, 18.787], [2.234, 4.17, 18.947], [7.689, 3.956, 22.453], [6.032, 1.409, 19.098], [9.437, 5.105, 22.882], [0.55, 6.904, 17.252], [0.688, 3.954, 22.459], [2.456, 1.637, 19.253], [5.936, 2.665, 22.824], [7.836, 1.866, 17.061], [0.688, 0.171, 21.065], [0.69, 5.42, 21.066], [2.436, 2.664, 22.83], [9.44, 6.539, 21.353], [4.179, 7.95, 20.87], [9.375, 1.581, 19.203], [4.187, 5.424, 21.065], [7.366, 9.927, 17.564], [2.727, 3.122, 14.546], [3.602, 7.321, 14.764], [4.581, 7.175, 17.045], [9.91, 9.98, 15.683], [8.622, 9.051, 14.444], [7.75, 6.031, 13.255], [4.365, 3.203, 15.524], [9.31, 2.255, 14.95], [7.307, 8.133, 13.148], [4.749, 0.135, 15.173], [8.784, 10.104, 11.862], [1.057, 7.686, 10.658], [4.971, 8.957, 14.226], [0.958, 0.959, 14.486]]}, "structure_after_r2SCAN": {"cell_angstrom": [10.5, 10.5, 28.0], "elements": "O O O O Si O O Si Si Si O O Si O O O O Si Si O O O O O Si Si O Si O O O O O Si Si Si O Si Si Si Si O O O O O O Si O O O O O O O O O O Si Si Si O O Si O O Si O O O Si O O O Hf O O Hf O O O Hf O O Hf O Hf Hf O O O O Hf Hf Hf O O O Hf Hf O O O O O O O Hf Hf Hf Hf O O Hf Hf O O O O Hf O O Hf Hf O Hf O Hf O O O Hf O O O O O O Hf O O O O O Ag O O Ag Ag Mg O O Mg Ag Ag O Ag", "tags": "0100101111100111011011101001101010000000011100100110101000010000011011102121121212222122211211122112222222111111122211111211211212121212222212111111111111111", "positions_angstrom": [[6.782, 2.084, 7.353], [0.341, 4.201, 13.701], [2.41, 1.189, 8.15], [6.141, 0.869, 5.114], [1.966, 4.376, 13.938], [6.708, 7.78, 6.382], [7.07, 7.282, 10.257], [0.111, 2.066, 10.82], [10.318, 4.894, 9.614], [5.832, 8.561, 12.838], [2.644, 4.933, 12.528], [4.824, 8.987, 5.234], [7.979, 6.825, 6.8], [5.801, 9.994, 11.977], [4.809, 6.223, 9.516], [9.143, 5.841, 10.174], [10.348, 5.186, 8.035], [2.38, 0.388, 9.594], [8.6, 7.331, 9.746], [9.706, 1.882, 7.756], [1.101, 0.77, 10.439], [5.059, 7.451, 11.891], [1.233, 5.325, 10.374], [5.014, 4.557, 7.55], [5.153, 10.31, 10.516], [10.426, 5.354, 6.42], [1.465, 5.712, 5.968], [9.659, 3.089, 13.561], [2.192, 9.307, 9.162], [2.702, 5.34, 8.246], [10.036, 3.373, 9.975], [10.083, 3.88, 5.863], [9.955, 2.013, 12.363], [9.359, 0.531, 8.59], [7.016, 2.098, 5.74], [4.957, 0.007, 5.842], [5.346, 5.989, 5.292], [6.513, 0.741, 8.21], [1.21, 9.049, 7.874], [5.143, 7.518, 5.902], [9.977, 2.309, 6.209], [9.493, 8.41, 10.492], [9.577, 9.145, 18.312], [8.199, 3.853, 13.465], [9.336, 6.486, 5.924], [7.905, 10.429, 8.229], [3.676, 0.457, 10.547], [2.366, 6.455, 7.119], [0.948, 1.643, 5.874], [5.079, 8.884, 9.729], [6.047, 0.92, 9.741], [7.331, 5.355, 6.989], [2.227, 5.553, 15.071], [8.602, 1.874, 5.4], [3.65, 4.004, 10.136], [1.222, 7.476, 7.664], [6.362, 3.542, 5.34], [3.753, 7.246, 6.765], [2.174, 0.802, 6.554], [5.488, 7.421, 10.311], [5.979, 4.816, 6.27], [10.334, 9.829, 8.149], [5.356, 10.391, 7.439], [4.13, 4.898, 8.867], [1.809, 9.721, 6.526], [1.549, 2.897, 11.317], [2.304, 4.261, 11.081], [3.577, 0.885, 5.734], [9.31, 1.058, 10.122], [5.794, 1.7, 14.817], [5.983, -0.19, 18.068], [8.545, 7.534, 8.12], [7.672, 5.238, 20.832], [7.726, 6.709, 17.018], [2.421, 6.357, 21.129], [2.488, 6.669, 18.887], [0.531, 4.155, 16.961], [9.423, 1.106, 21.13], [2.323, 9.112, 18.121], [7.67, 7.764, 20.64], [9.402, 3.971, 18.882], [4.171, 3.774, 22.229], [4.162, 2.517, 20.646], [5.921, 7.73, 22.592], [2.42, 1.109, 21.13], [5.887, 9.091, 19.152], [5.923, 6.356, 21.124], [4.17, 9.023, 22.227], [2.424, 4.923, 22.659], [0.672, 1.214, 17.129], [3.87, 1.924, 16.913], [0.668, 7.764, 20.643], [7.685, 7.998, 18.538], [2.566, 0.385, 17.054], [4.003, 2.985, 18.561], [5.924, 4.922, 22.652], [0.669, 2.515, 20.648], [5.946, 6.611, 18.97], [7.323, 2.895, 15.169], [5.922, 1.106, 21.129], [9.422, 2.479, 22.6], [2.418, 7.731, 22.598], [5.921, 10.17, 22.655], [2.422, 10.172, 22.656], [4.17, -0.008, 20.837], [7.67, 2.514, 20.645], [5.897, 4.389, 15.322], [9.417, 5.39, 17.43], [7.725, 2.805, 18.523], [0.621, 2.707, 18.535], [4.176, 8.005, 18.467], [7.872, 4.187, 16.856], [5.94, 3.844, 18.546], [0.671, 9.019, 22.227], [7.672, 9.019, 22.226], [9.422, 10.169, 22.657], [2.801, -0.049, 15.211], [4.656, 9.947, 17.198], [4.006, 4.473, 17.078], [9.291, 0.27, 17.004], [9.386, 6.675, 19.037], [7.672, -0.011, 20.838], [2.181, 5.36, 17.146], [5.914, 5.388, 17.097], [9.42, 7.728, 22.595], [0.693, 7.998, 18.562], [2.245, 3.982, 18.763], [7.673, 3.772, 22.225], [6.0, 1.221, 18.888], [9.42, 4.922, 22.654], [0.536, 6.734, 17.051], [0.672, 3.771, 22.232], [2.448, 1.443, 19.028], [5.92, 2.482, 22.597], [7.781, 1.691, 16.854], [0.672, -0.012, 20.837], [0.673, 5.236, 20.838], [2.42, 2.481, 22.602], [9.423, 6.355, 21.125], [4.163, 7.766, 20.643], [9.358, 1.404, 18.977], [4.17, 5.24, 20.838], [7.347, 9.755, 17.353], [2.652, 3.033, 14.429], [3.528, 7.274, 14.57], [4.502, 6.966, 16.872], [9.984, 9.816, 15.508], [8.695, 8.901, 14.285], [7.801, 5.927, 13.071], [4.338, 3.072, 15.32], [9.33, 2.201, 14.875], [7.351, 8.036, 13.016], [4.749, 0.028, 15.012], [8.708, 10.091, 11.799], [1.071, 7.683, 10.712], [5.057, 8.81, 14.204], [1.01, 0.874, 14.2]]}, "run_times": ["melt and quench of 2 cells with the learned potential PET-MAD, 64 runs (157 atoms): 2,581 to 6,597 s each on 4 vCPUs (AMD EPYC, Intel Xeon).", "r²SCAN relaxation, 125 runs (157 atoms): 120 to 1,118 s each on 16 vCPUs (AMD EPYC, Intel Xeon).", "HSE06 single point, 4 runs (157 atoms): 373 to 488 s each on 16 vCPUs (AMD EPYC)."]}